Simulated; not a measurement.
{"material": "amorphous Al₂SiO₅", "defect": "holes trapped by the film itself, singly and as a closed-shell pair", "method": "These results are calculated by density functional theory, in the hybrid HSE06 unless a key names another functional. The film is modelled by 6 periodic cells, with no surface, which were chosen from 8 for a low energy, a wide gap and few dangling bonds. First the learned potential PET-MAD-S 1.6 quenched them from the melt at about 70 K/ps, with springs to keep hot anions from pairing. r²SCAN then aged each by keeping whichever of over 100 local disturbances lowered it, and r²SCAN+rVV10 relaxed it to zero stress. Plain r²SCAN then relaxed its atoms once more. Each site is one cell, with the deepest trap that was found in it at each charge. A pair can lie elsewhere than a single carrier, or switch several bonds, so U needn't be one trap's. Our plane-wave PAW DFT code relaxed each charge at fixed volume and spin, first in r²SCAN (500 eV) from distorted starts and from the neighbouring charges' structures, and then in HSE06 (450 eV) from the best of those, at the k-point (¼, ¼, ¼), with Γ too for the band edges. Spin–orbit coupling and zero-point motion are left out. Charged cells have Kumagai and Oba's correction, and vertical levels that of Gake et al., both in our own code, with the film's dielectric constants from perturbation theory in r²SCAN, at Γ in one to three of its cells.", "known_error": "In our tests, mostly on vacancies, H and main-group guests in oxides and nitrides, a site's thermodynamic level in HSE06 moved by 0.05 eV in VASP at the same structures (root mean square), by 0.2 in a cell four times as large, and by 0.2 with 60% more starts, which moved a mean of six sites by 0.1. Most hardly moved, and a few by 1 eV or more. Those starts moved HSE06's vertical levels by 0.4 eV, and formation energies in both HSE06 and r²SCAN by 0.2, apart from two sites in Si₃N₄. Where we compared them, HSE06's gaps of such cells lay from about 1.5 eV under measured ones (SiO₂ and AlN) to about 1 over (Nb₂O₅), so whether a level near an edge is in a real film's gap isn't settled.", "check_against_measurements": "In HSE06, eleven vertical levels in amorphous oxides were 0.9 eV from measured absorption, photoemission and detrapping energies (root mean square), which misses our bar of 0.6, though an absorption also has the attraction that these leave out. The error in a change was 1.2 eV, against 2.1 for predicting none. HSE06's thermodynamic levels in two silicate glasses failed against redox potentials in melts: under 80% of pairs were in order, and changes were worse than predicting none. A melt compensates each charge and these cells don't, and the errors follow the defect's charge, by about 1 eV for each unit.", "warnings": ["Some of these results are doubtful; see the notes after them."], "definitions": "A level is the Fermi level at which two relaxed charges are equal in energy, whatever barrier lies between them. A vertical level keeps the atoms of its first charge, and has no attraction between electron and hole. Each method's edges are its own highest filled and lowest empty levels of the same cell with nothing added. They can be tail states, and they and the film's own traps can lie on the miscoordinated atoms that a fast quench leaves. U is the level at which a charge gains an electron less that at which it loses one. A carrier counts as spread if under about half of it lies in a sphere of 15 atoms' volume. So small a cell can't hold a shallow, hydrogen-like state. A state with no unpaired electron is spin-restricted. Each method has its own state of each charge, which is the lowest that it found, except that one with a spread carrier has to be 0.7 eV lower to count. Charges that weren't tried can be lower, as the film itself can trap further carriers. A bond is any contact within 0.45 Å of the covalent radii's sum that no third atom bridges at over 80°. An atom's spin or share is that in its Voronoi cell.", "charges_tried": ["+2", "+1", "0"], "site": "1 of 6", "the_host_cells_atoms_by_number_of_bonds_in_r2scan": {"Al": {"4": 12, "5": 13, "6": 3}, "O": {"2": 24, "3": 45, "4": 1}, "Si": {"4": 14}}, "structure_before_relaxing_made_from_the_r2scan_host": {"lattice_angstrom": [[10.888, -0.079, 0.118], [-0.082, 11.377, -0.015], [0.118, -0.008, 10.495]], "positions_angstrom": {"Al1": [5.5, 3.49, 6.56], "Al2": [3.25, 6.73, 4.83], "Al3": [6.66, 0.63, 7.4], "Al4": [4.6, 1.28, 4.13], "Al5": [5.58, 9.27, 8.54], "Al6": [2.95, 8.2, 7.09], "Al7": [7.07, 10.8, 4.66], "Al8": [3.41, 3.93, 8.96], "Al9": [7.32, 7.3, 9.79], "Al10": [5.55, 6.61, 2.05], "Al11": [2.22, 10.09, 4.27], "Al12": [3.29, 8.35, 0.02], "Al13": [9.61, 1.82, 4.29], "Al14": [3.8, 2.05, 1.01], "Al15": [4.62, 9.95, 5.51], "Al16": [9.02, 7.96, 2.28], "Al17": [9.33, 3.24, 0.22], "Al18": [4.74, 3.98, 3.48], "Al19": [0.73, 3.46, 8.5], "Al20": [0.29, 7.69, 0.63], "Al21": [0.45, 5.85, 3.08], "Al22": [9.62, 0.6, 8.81], "Al23": [5.57, 4.76, 10.39], "Al24": [9.42, -0.14, 6.18], "Al25": [1.47, 1.46, 10.24], "Al26": [2.8, 3.67, 5.83], "Al27": [2.96, 6.21, 1.85], "Al28": [4.69, -0.07, 9.98], "O29": [5.91, 11.35, 5.91], "O30": [1.87, 6.25, 0.49], "O31": [9.1, 10.78, 9.96], "O32": [1.72, 8.86, 0.59], "O33": [4.51, 9.3, 7.14], "O34": [0.99, 4.33, 2.47], "O35": [4.35, 5.15, 2.04], "O36": [3.22, 8.73, 5.03], "O37": [10.42, 9.11, 1.55], "O38": [6.43, 4.31, 2.99], "O39": [10.54, 5.6, 7.31], "O40": [1.7, 6.98, 6.1], "O41": [3.65, 11.17, 4.59], "O42": [5.31, 0.79, 0.88], "O43": [8.51, 4.02, 7.63], "O44": [0.67, 11.32, 0.34], "O45": [1.83, 0.62, 6.98], "O46": [5.75, 11.18, 8.64], "O47": [1.2, 3.31, 6.74], "O48": [8.55, 3.14, 4.03], "O49": [3.86, 3.46, 7.25], "O50": [7.46, 1.96, 1.91], "O51": [10.23, 4.3, 9.44], "O52": [8.65, 0.37, 4.58], "O53": [5.95, 7.41, 8.39], "O54": [0.13, 1.73, 8.78], "O55": [10.65, 5.82, 4.75], "O56": [7.1, 9.13, 9.48], "O57": [8.29, 8.26, 0.65], "O58": [6.04, 5.1, 6.8], "O59": [0.31, 7.16, 9.46], "O60": [4.07, 7.54, 1.37], "O61": [4.59, 5.35, 8.96], "O62": [3.29, 0.87, 10.16], "O63": [10.76, 2.5, 0.82], "O64": [1.71, 10.34, 2.67], "O65": [2.11, 6.65, 3.3], "O66": [5.18, 2.76, 5.01], "O67": [10.33, 6.69, 2.04], "O68": [6.23, 6.29, 0.43], "O69": [0.82, 10.29, 5.3], "O70": [8.49, 6.39, 8.93], "O71": [5.0, 6.9, 3.96], "O72": [6.0, 9.29, 4.45], "O73": [4.32, 2.37, 2.73], "O74": [2.09, 2.12, 1.46], "O75": [2.94, 7.51, 8.95], "O76": [10.37, 10.71, 7.55], "O77": [4.47, 9.56, 9.96], "O78": [8.22, 9.8, 5.94], "O79": [1.95, 5.09, 8.53], "O80": [2.09, 2.92, 9.43], "O81": [8.64, 4.15, 1.52], "O82": [7.24, 10.61, 1.37], "O83": [10.53, 1.4, 5.81], "O84": [4.4, 3.42, 10.45], "O85": [9.08, 8.65, 3.85], "O86": [10.01, 7.87, 6.25], "O87": [4.07, 6.78, 6.61], "O88": [3.51, 4.82, 4.71], "O89": [7.44, 7.35, 5.41], "O90": [6.46, 2.4, 7.64], "O91": [2.37, 2.19, 4.96], "O92": [6.1, 0.36, 3.41], "O93": [8.39, 0.65, 7.43], "O94": [6.95, 4.0, 9.73], "O95": [1.82, 9.41, 7.62], "O96": [7.05, 7.41, 2.75], "O97": [10.97, 1.81, 3.29], "O98": [8.54, 2.11, 9.55], "Si99": [5.19, 6.17, 7.63], "Si100": [6.59, 0.62, 1.87], "Si101": [9.37, 5.23, 8.34], "Si102": [0.11, 6.65, 5.99], "Si103": [1.21, 1.78, 6.04], "Si104": [7.61, 3.11, 8.62], "Si105": [8.76, 8.36, 5.39], "Si106": [0.76, 2.8, 2.06], "Si107": [6.39, 7.7, 4.22], "Si108": [1.0, 10.53, 6.9], "Si109": [7.76, 3.45, 2.67], "Si110": [1.74, 6.44, 9.34], "Si111": [7.97, 9.81, 0.13], "Si112": [0.88, 10.13, 1.33]}}, "gap_in_hse06_ev": 5.77, "gap_in_r2scan_ev": 4.63, "levels": [{"charges": "+2/+1", "above_valence_edge_in_hse06_ev": 0.03, "below_conduction_edge_in_hse06_ev": 5.74, "above_valence_edge_in_r2scan_ev": -0.99}, {"charges": "+1/0", "above_valence_edge_in_hse06_ev": 0.44, "below_conduction_edge_in_hse06_ev": 5.33, "above_valence_edge_in_r2scan_ev": -0.32}, {"charges": "+2/0", "above_valence_edge_in_hse06_ev": 0.24, "below_conduction_edge_in_hse06_ev": 5.54, "above_valence_edge_in_r2scan_ev": -0.66}], "vertical_levels": [{"from_charge": "+1", "to_charge": "0", "above_valence_edge_in_hse06_ev": 2.73, "below_conduction_edge_in_hse06_ev": 3.05}], "u_by_charge_in_hse06_ev": {"+1": 0.41}, "gained_by_the_glass_itself_in_hse06_ev": 0.32, "gained_by_the_glass_itself_in_r2scan_ev": 0.32, "states_in_hse06": [{"charge": "+2", "unpaired_electrons": 0, "carriers": "bound", "lowest_of_the_charges_tried_at_fermi_levels": "below 0.03 eV", "correction_included_in_hse06_ev": 1.02, "new_bonds_between_anions": ["O54–O63 at 1.47 Å"], "trapped_pairs": [{"what": "two holes, in a new bond", "mainly_on": [{"atom": "O54", "bonds": "O at 1.47, Al at 1.85, Al at 2.00 Å"}, {"atom": "O63", "bonds": "O at 1.47, Al at 1.82, Al at 1.95 Å"}]}], "other_minima": [{"uncorrected_energy_over_this_in_hse06_ev": 0.08, "unpaired_electrons": 0}], "unpaired_electrons_tried_in_either_method": [0], "starts": {"HSE06": 2, "r²SCAN": 13}, "largest_force_ev_per_angstrom": 0.018, "relaxed_positions_of_atoms_that_moved_over_0.15_angstrom": {"Al4": [4.86, 1.2, 4.17], "Al13": [9.5, 1.76, 4.13], "Al14": [3.94, 2.07, 1.1], "Al17": [9.21, 3.16, 0.11], "Al19": [0.77, 3.6, 8.52], "Al22": [9.44, 0.55, 8.76], "Al25": [1.68, 1.44, 10.52], "Al26": [2.72, 3.81, 5.81], "O34": [1.11, 4.33, 2.74], "O38": [6.47, 4.24, 2.86], "O42": [5.48, 0.84, 0.85], "O45": [1.78, 0.83, 6.77], "O50": [7.66, 1.89, 1.89], "O54": [-0.08, 1.83, 8.9], "O62": [3.4, 0.89, 10.38], "O63": [10.63, 2.02, -0.02], "O74": [2.13, 2.22, 1.63], "O76": [10.4, 10.9, 7.49], "O80": [2.08, 2.78, 9.37], "O81": [8.83, 4.04, 1.52], "O83": [10.38, 1.5, 5.7], "O91": [1.89, 2.51, 4.57], "O95": [1.9, 9.61, 7.58], "O97": [10.82, 1.81, 3.02], "O98": [8.4, 2.04, 9.46], "Si100": [6.74, 0.58, 1.83], "Si103": [1.01, 1.93, 5.9], "Si106": [1.25, 2.76, 2.88], "Si108": [1.02, 10.67, 6.83]}}, {"charge": "+1", "unpaired_electrons": 1, "carriers": "bound", "lowest_of_the_charges_tried_at_fermi_levels": "above 0.03 eV and below 0.44 eV", "correction_included_in_hse06_ev": 0.26, "atoms_with_most_spin": [{"atom": "O54", "spin": 0.81, "bonds": "Al at 1.81, Al at 1.92 Å"}, {"atom": "O98", "spin": 0.12, "bonds": "Si at 1.67, Al at 1.87, Al at 2.00 Å"}], "other_minima": [{"uncorrected_energy_over_this_in_hse06_ev": 0.07, "unpaired_electrons": 1}, {"uncorrected_energy_over_this_in_hse06_ev": 0.39, "unpaired_electrons": 1}, {"uncorrected_energy_over_this_in_hse06_ev": 0.58, "unpaired_electrons": 1}], "unpaired_electrons_tried_in_either_method": [1], "starts": {"HSE06": 6, "r²SCAN": 15}, "largest_force_ev_per_angstrom": 0.042, "relaxed_positions_of_atoms_that_moved_over_0.15_angstrom": {"Al19": [0.73, 3.62, 8.42], "Al22": [9.5, 0.5, 8.73], "Al25": [1.67, 1.47, 10.42], "O45": [1.68, 0.74, 7.12], "O54": [-0.21, 1.94, 8.46], "O62": [3.38, 0.86, 10.31], "O63": [10.87, 2.5, 0.71], "O80": [2.02, 2.73, 9.23]}}, {"charge": "0", "unpaired_electrons": 0, "lowest_of_the_charges_tried_at_fermi_levels": "above 0.44 eV", "other_minima": [{"uncorrected_energy_over_this_in_hse06_ev": 0.32, "unpaired_electrons": 0}], "unpaired_electrons_tried_in_either_method": [0], "starts": {"HSE06": 2, "r²SCAN": 4}, "largest_force_ev_per_angstrom": 0.018, "relaxed_positions_of_atoms_that_moved_over_0.15_angstrom": {"Al4": [4.83, 1.22, 4.12], "Al8": [3.34, 3.74, 8.87], "Al14": [3.98, 2.04, 1.07], "Al17": [9.28, 3.18, 0.35], "Al19": [0.6, 3.43, 9.15], "Al21": [0.53, 5.94, 3.19], "Al25": [1.63, 1.49, 10.65], "Al26": [2.78, 3.59, 5.63], "Al27": [2.89, 6.04, 1.97], "O34": [1.4, 4.53, 2.58], "O42": [5.53, 0.81, 0.79], "O45": [1.77, 0.8, 6.9], "O47": [1.26, 3.44, 6.48], "O48": [8.47, 3.06, 4.16], "O50": [7.63, 1.97, 1.91], "O51": [10.03, 4.4, 9.61], "O52": [8.73, 0.3, 4.47], "O54": [-0.2, 2.1, 8.12], "O62": [3.36, 0.75, 10.52], "O63": [10.87, 2.48, 0.28], "O65": [2.15, 6.77, 3.4], "O73": [4.6, 2.32, 2.7], "O74": [2.25, 2.29, 1.61], "O79": [1.82, 4.88, 8.9], "O80": [2.11, 2.51, 9.22], "O81": [8.78, 4.14, 1.68], "O82": [7.41, 10.61, 1.34], "O91": [2.4, 2.61, 4.22], "O92": [6.24, 0.31, 3.35], "O95": [1.91, 9.58, 7.62], "O97": [10.93, 2.15, 3.15], "Si100": [6.77, 0.62, 1.82], "Si103": [0.66, 1.99, 6.73], "Si106": [1.48, 2.91, 2.91]}}], "notes_on_the_results": {"warnings": ["HSE06 often shares a hole between two O in silica, as at five of our six sites of Al there, where spin resonance finds it on one."]}}